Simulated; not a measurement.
{"layers_of": "Al", "formula": "Al", "series": "Only the coverage changes.", "face": "Mo(321)", "about": "Part of a network of reactions for the thermal atomic layer deposition of Mo on itself. The slab was cut from the crystal at rev-vdW-DF2's lattice (a = 3.149 Å), and is 8.2 Å thick, with its lowest 45% of atoms held. It has narrow (110) terraces, between close-packed steps. In rev-vdW-DF2's tests of this slab with Cl, CO and an adatom, a finer k-mesh than the energies' moved an energy of adsorption by up to 0.02 eV (0.9%), a wider cell (where the site was the same) by 0.010 eV (0.5%), and more held layers by 0.007 eV (0.4%), where the percentages are of those energies' mean size.", "method": "Plane-wave PAW DFT in our DFT code. rev-vdW-DF2 made the structures and vibrations, from starts that learned potentials proposed, and r²SCAN+rVV10, optB88-vdW and RPBE are single points on those structures. optB88-vdW is close kin to rev-vdW-DF2, so their agreement shows little. RPBE has no dispersion, so it binds large fragments too weakly, to the slab and to each other. A star marks what is adsorbed. Energies are electronic, with no zero-point energy unless they say so. PET-MAD ran with D3 dispersion. The slab is Mo66, with its lowest 30 atoms held, in a cell of 1.11 nm² by 25 Å, with a dipole correction. Its k-mesh is 2×2 shifted for structures and 3×3 for energies, which are extrapolated from a Gaussian smearing of 0.2 eV. Each energy had a search for lower electronic states. rev-vdW-DF2's also tested for a magnet, and the other methods have spin only where it found one. Each layer is the lowest that was found with every copy whole and touching the slab, and with no atom of the slab over about 1.8 Å from its site. It has to repeat with the cell, so an order that doesn't fit is missed. Copies may not come within bonding distance, of about 1.25 single bonds, except by metal, Si or B atoms, or as bare P. Nothing here tests a layer against breaking up, or against a compound of the film.", "known_errors": ["Against 9 binding energies of H, O and small molecules on Ru, Rh and Ir, derived from measurements, the mean absolute error was 0.33 eV (29% of the mean size) in rev-vdW-DF2, 0.49 (43%) in r²SCAN+rVV10, 0.33 (29%) in optB88-vdW and 0.29 (25%) in RPBE. In rev-vdW-DF2, all of them were too strong. RPBE's error is mostly that of NH₃ and two alkanes, which it binds too weakly or not at all. In rev-vdW-DF2, 7 differences between them of over 0.2 eV (0.61 on average) were 25% off, and 100% had the right sign. So rev-vdW-DF2 missed our pass mark (0.2 eV and 25%, with differences under 50% off and 85% right in sign). Trends between faces are barely tested. No measured case had a halogen, a precursor or a large ligand, or was on Mo or a compound.", "Against the 7 densest layers seen in vacuum on Ru and Rh, the mean absolute error was 0.10 of a layer (17% of the mean size) in rev-vdW-DF2, 0.14 (23%) in r²SCAN+rVV10, 0.10 (17%) in optB88-vdW and 0.08 (14%) in RPBE. Ours end where one more molecule binds by under 30 kT, partly at assumed temperatures, and Cl's and Br's were 56% and 31% too dense in rev-vdW-DF2, though slow sticking may limit the measured ones. Against 2 measured falls of binding with coverage on Ru, the mean absolute error was 0.18 eV (41% of the mean size) in rev-vdW-DF2, 0.15 (34%) in r²SCAN+rVV10, 0.18 (40%) in optB88-vdW and 0.07 (16%) in RPBE. So rev-vdW-DF2 met our pass mark (20% in the layers, and 0.2 eV and 50% in the falls). No measured case was of a large ligand, or on Mo or a compound.", "For 42 random fragments and faces, a search twice as long from another seed differed by 0.010 eV a copy on average over 216 counts (4% of their mean change with coverage), and 0.24 at worst, where no atom of the slab had moved by over 0.8 Å. Where one had, it was 0.037 eV a copy on average over 69 counts (11% of their mean change with coverage), and 0.23 at worst.", "In 54 random cases with no spin in the narrower cells, VASP's r²SCAN+rVV10 gave the changes in a copy's mean energy with coverage within 0.011 eV of this program's on average (2.4% of their mean size), and 0.05 eV at worst."], "search": "At each count the learned potential PET-MAD began 64 to 80 relaxations, of ordered and random arrangements and of changes to the lowest. Another learned potential also ranked the lowest, with short anneals. DFT relaxed up to 4 of each count, and a lower one may exist.", "reaction": "Al(solid) → Al*", "how_to_read": "A further copy's energy is the mean for those added since the row before. Structures have z from the clean slab's highest atom. Only the last listed copy vibrates, with everything else still, and it needn't be a typical one.", "clean_face_in_rev-vdW-DF2": {"sides_Å": [[9.96, 0.0], [-1.99, 11.18]], "repeats_of_its_smallest_cell": 6, "work_function_eV": 4.45, "highest_atoms_Å": "Mo 5.02 -0.02 -2.32; Mo 5.02 9.29 -2.31; Mo 3.02 1.84 -2.32; Mo 7.01 7.43 -2.32; Mo -0.96 5.56 -2.31; Mo 1.03 3.70 -2.32; Mo 6.00 2.38 -1.45; Mo 7.99 0.52 -1.45; Mo 4.01 4.24 -1.45; Mo 7.99 9.83 -1.45; Mo 0.03 7.97 -1.45; Mo 2.02 6.10 -1.45; Mo 0.97 10.40 -0.74; Mo 2.96 8.54 -0.74; Mo 0.97 1.08 -0.74; Mo 4.95 6.67 -0.74; Mo 6.94 4.81 -0.74; Mo 8.93 2.95 -0.74; Mo 3.97 10.88 0.00; Mo 5.96 9.02 0.00; Mo 3.96 1.57 0.00; Mo 7.95 7.16 0.00; Mo -0.02 5.30 0.00; Mo 1.97 3.43 0.00"}, "layers": [{"copies": 1, "per_nm²": 0.9, "each_further_copy_eV": {"rev-vdW-DF2": -1.28, "r²SCAN+rVV10": -1.3, "optB88-vdW": -1.3, "RPBE": -1.1, "range": "0.20 eV, 16% of their mean size (0.02 eV without RPBE)", "signs": "agree"}, "in_rev-vdW-DF2": {"copies_by_their_bonds": {"Al to 6 Mo": 1}, "bonds_to_the_slab_Å": {"Al–Mo": "2.61 to 3.10"}, "mean_bader_charge_e": 0.44, "work_function_eV": 4.47, "largest_move_of_a_slab_atom_Å": 0.12, "the_last_copy's_wavenumbers_cm-1": "141 222 265", "structure_Å": "Al -1.01 9.54 0.84"}}, {"copies": 4, "per_nm²": 3.6, "each_further_copy_eV": {"rev-vdW-DF2": -1.43, "r²SCAN+rVV10": -1.55, "optB88-vdW": -1.41, "RPBE": -1.32, "range": "0.23 eV, 16% of their mean size (0.14 eV without RPBE)", "signs": "agree"}, "mean_of_all_copies_eV": {"rev-vdW-DF2": -1.39, "r²SCAN+rVV10": -1.49, "optB88-vdW": -1.38, "RPBE": -1.26}, "in_rev-vdW-DF2": {"copies_by_their_bonds": {"Al to 6 Mo": 4}, "bonds_to_the_slab_Å": {"Al–Mo": "2.61 to 3.24"}, "to_the_nearest_other_copy_Å": "2.73 to 2.80", "contacts_of_bonding_length_between_copies": {"Al–Al": 3}, "mean_bader_charge_e": 0.34, "work_function_eV": 4.53, "largest_move_of_a_slab_atom_Å": 0.14, "the_last_copy's_wavenumbers_cm-1": "173 201 260", "structure_Å": "Al 6.84 2.27 0.95; Al 2.83 5.99 0.90; Al 4.83 4.13 0.96; Al 8.88 0.36 0.89"}}, {"copies": 6, "per_nm²": 5.4, "each_further_copy_eV": {"rev-vdW-DF2": -1.58, "r²SCAN+rVV10": -1.76, "optB88-vdW": -1.55, "RPBE": -1.5, "range": "0.26 eV, 16% of their mean size (0.21 eV without RPBE)", "signs": "agree"}, "mean_of_all_copies_eV": {"rev-vdW-DF2": -1.46, "r²SCAN+rVV10": -1.58, "optB88-vdW": -1.44, "RPBE": -1.34}, "in_rev-vdW-DF2": {"copies_by_their_bonds": {"Al to 6 Mo": 6}, "bonds_to_the_slab_Å": {"Al–Mo": "2.65 to 3.28"}, "to_the_nearest_other_copy_Å": "2.73", "contacts_of_bonding_length_between_copies": {"Al–Al": 6}, "mean_bader_charge_e": 0.29, "work_function_eV": 4.58, "largest_move_of_a_slab_atom_Å": 0.15, "the_last_copy's_wavenumbers_cm-1": "200 224 262", "structure_Å": "Al 6.80 2.32 0.97; Al 2.82 6.04 0.97; Al 4.81 4.18 0.97; Al 8.79 0.46 0.97; Al -1.17 9.77 0.97; Al 0.83 7.91 0.97"}}, {"copies": 8, "per_nm²": 7.2, "each_further_copy_eV": {"rev-vdW-DF2": -0.77, "r²SCAN+rVV10": -0.79, "optB88-vdW": -0.77, "RPBE": -0.63, "range": "0.16 eV, 22% of their mean size (0.02 eV without RPBE)", "signs": "agree"}, "mean_of_all_copies_eV": {"rev-vdW-DF2": -1.28, "r²SCAN+rVV10": -1.38, "optB88-vdW": -1.27, "RPBE": -1.16}, "in_rev-vdW-DF2": {"copies_by_their_bonds": {"Al to 6 Mo": 6, "Al to 4 Mo": 2}, "bonds_to_the_slab_Å": {"Al–Mo": "2.61 to 3.27"}, "to_the_nearest_other_copy_Å": "2.70 to 2.75", "contacts_of_bonding_length_between_copies": {"Al–Al": 9}, "mean_bader_charge_e": 0.3, "work_function_eV": 4.49, "largest_move_of_a_slab_atom_Å": 0.23, "the_last_copy_is_bonded": "Al to 4 Mo", "the_last_copy's_wavenumbers_cm-1": "167 202 246", "structure_Å": "Al -1.14 9.73 0.97; Al 2.84 6.03 0.96; Al 8.81 0.38 0.97; Al 4.79 4.10 0.99; Al 6.79 2.22 0.99; Al 6.05 6.44 1.71; Al 0.86 7.90 0.95; Al 8.13 4.65 1.69"}}, {"copies": 10, "per_nm²": 9.0, "each_further_copy_eV": {"rev-vdW-DF2": -0.85, "r²SCAN+rVV10": -0.9, "optB88-vdW": -0.84, "RPBE": -0.75, "range": "0.15 eV, 18% of their mean size (0.06 eV without RPBE)", "signs": "agree"}, "mean_of_all_copies_eV": {"rev-vdW-DF2": -1.2, "r²SCAN+rVV10": -1.29, "optB88-vdW": -1.18, "RPBE": -1.08}, "in_rev-vdW-DF2": {"copies_by_their_bonds": {"Al to 6 Mo": 6, "Al to 4 Mo": 4}, "bonds_to_the_slab_Å": {"Al–Mo": "2.63 to 3.26"}, "to_the_nearest_other_copy_Å": "2.71 to 2.78", "contacts_of_bonding_length_between_copies": {"Al–Al": 13}, "mean_bader_charge_e": 0.3, "work_function_eV": 4.48, "largest_move_of_a_slab_atom_Å": 0.24, "the_last_copy_is_bonded": "Al to 6 Mo", "the_last_copy's_wavenumbers_cm-1": "212 231 252", "structure_Å": "Al 0.87 7.82 0.96; Al 8.79 0.37 1.00; Al 6.80 2.23 0.99; Al 5.98 6.52 1.74; Al 2.87 5.99 0.97; Al 4.82 4.11 0.97; Al 8.02 4.72 1.81; Al 0.07 2.85 1.79; Al 2.12 0.96 1.71; Al -1.17 9.67 1.01"}}, {"copies": 12, "per_nm²": 10.8, "each_further_copy_eV": {"rev-vdW-DF2": -1.0, "r²SCAN+rVV10": -1.07, "optB88-vdW": -0.99, "RPBE": -0.94, "range": "0.13 eV, 13% of their mean size (0.08 eV without RPBE)", "signs": "agree"}, "mean_of_all_copies_eV": {"rev-vdW-DF2": -1.16, "r²SCAN+rVV10": -1.25, "optB88-vdW": -1.15, "RPBE": -1.06}, "in_rev-vdW-DF2": {"copies_by_their_bonds": {"Al to 6 Mo": 6, "Al to 3 Mo": 6}, "bonds_to_the_slab_Å": {"Al–Mo": "2.67 to 3.27"}, "to_the_nearest_other_copy_Å": "2.73", "contacts_of_bonding_length_between_copies": {"Al–Al": 18}, "mean_bader_charge_e": 0.29, "work_function_eV": 4.54, "largest_move_of_a_slab_atom_Å": 0.23, "the_last_copy_is_bonded": "Al to 3 Mo", "the_last_copy's_wavenumbers_cm-1": "157 218 238", "structure_Å": "Al 4.83 4.12 1.00; Al -1.14 9.71 1.00; Al 6.82 2.26 1.00; Al 0.85 7.85 1.00; Al 3.97 8.55 1.85; Al -0.01 2.96 1.85; Al 2.84 5.99 1.00; Al 7.95 4.83 1.85; Al 3.97 -0.76 1.85; Al 6.83 11.58 1.00; Al 5.96 6.69 1.85; Al 1.98 1.10 1.85"}}, {"copies": 13, "per_nm²": 11.7, "each_further_copy_eV": {"rev-vdW-DF2": 0.3, "r²SCAN+rVV10": 0.34, "optB88-vdW": 0.3, "RPBE": 0.41, "range": "0.11 eV, 33% of their mean size (0.04 eV without RPBE)", "signs": "agree"}, "mean_of_all_copies_eV": {"rev-vdW-DF2": -1.05, "r²SCAN+rVV10": -1.13, "optB88-vdW": -1.04, "RPBE": -0.95}, "in_rev-vdW-DF2": {"copies_by_their_bonds": {"Al to 6 Mo": 6, "Al to 4 Mo": 3, "Al to 3 Mo": 3, "Al to 2 Mo": 1}, "bonds_to_the_slab_Å": {"Al–Mo": "2.64 to 3.29"}, "to_the_nearest_other_copy_Å": "2.66 to 2.73", "contacts_of_bonding_length_between_copies": {"Al–Al": 22}, "mean_bader_charge_e": 0.29, "work_function_eV": 4.55, "largest_move_of_a_slab_atom_Å": 0.25, "the_last_copy_is_bonded": "Al to 6 Mo", "the_last_copy's_wavenumbers_cm-1": "203 248 250", "structure_Å": "Al 0.87 7.84 1.00; Al 6.01 6.62 1.84; Al 2.03 10.45 1.87; Al 0.01 2.94 1.86; Al 3.90 8.34 1.83; Al 2.01 1.09 1.85; Al 7.97 4.78 1.85; Al 6.82 2.23 0.99; Al -1.12 9.68 0.99; Al 6.92 -0.50 2.60; Al 8.90 0.41 0.97; Al 4.84 4.09 0.99; Al 2.82 5.92 1.00"}}, {"copies": 14, "per_nm²": 12.6, "each_further_copy_eV": {"rev-vdW-DF2": -0.17, "r²SCAN+rVV10": -0.23, "optB88-vdW": -0.15, "RPBE": -0.11, "range": "0.12 eV, 73% of their mean size (0.08 eV without RPBE)", "signs": "agree"}, "mean_of_all_copies_eV": {"rev-vdW-DF2": -0.99, "r²SCAN+rVV10": -1.06, "optB88-vdW": -0.98, "RPBE": -0.89}, "in_rev-vdW-DF2": {"copies_by_their_bonds": {"Al to 6 Mo": 6, "Al to 4 Mo": 4, "Al to 3 Mo": 2, "Al to 2 Mo": 2}, "bonds_to_the_slab_Å": {"Al–Mo": "2.65 to 3.29"}, "to_the_nearest_other_copy_Å": "2.64 to 2.73", "contacts_of_bonding_length_between_copies": {"Al–Al": 25}, "mean_bader_charge_e": 0.28, "work_function_eV": 4.56, "largest_move_of_a_slab_atom_Å": 0.31, "the_last_copy_is_bonded": "Al to 3 Mo", "the_last_copy's_wavenumbers_cm-1": "152 218 223", "structure_Å": "Al 4.86 4.06 1.00; Al -1.06 9.67 0.99; Al 6.91 2.21 0.93; Al 0.85 7.75 0.99; Al 3.93 8.30 1.82; Al 0.04 2.93 1.87; Al 8.97 0.40 0.97; Al 2.83 5.88 1.00; Al 7.99 4.75 1.86; Al 1.93 10.19 1.79; Al 5.06 1.28 2.70; Al 5.00 10.66 2.61; Al 6.02 6.55 1.83; Al 2.01 1.08 1.86"}}, {"copies": 16, "per_nm²": 14.4, "each_further_copy_eV": {"rev-vdW-DF2": -0.1, "r²SCAN+rVV10": -0.05, "optB88-vdW": -0.13, "RPBE": -0.07, "range": "0.08 eV, of values near zero (0.08 eV without RPBE)", "signs": "agree"}, "mean_of_all_copies_eV": {"rev-vdW-DF2": -0.88, "r²SCAN+rVV10": -0.94, "optB88-vdW": -0.87, "RPBE": -0.78}, "in_rev-vdW-DF2": {"copies_by_their_bonds": {"Al to 6 Mo": 6, "Al to 4 Mo": 4, "Al to 1 Mo": 4, "Al to 3 Mo": 2}, "bonds_to_the_slab_Å": {"Al–Mo": "2.66 to 3.32"}, "to_the_nearest_other_copy_Å": "2.57 to 2.74", "contacts_of_bonding_length_between_copies": {"Al–Al": 37}, "mean_bader_charge_e": 0.26, "work_function_eV": 4.52, "largest_move_of_a_slab_atom_Å": 0.24, "the_last_copy_is_bonded": "Al to 1 Mo", "the_last_copy's_wavenumbers_cm-1": "110 171 289", "structure_Å": "Al -1.13 9.69 0.99; Al 1.95 1.02 1.85; Al 0.85 7.82 0.99; Al 8.84 0.42 0.97; Al 1.98 10.38 1.88; Al 5.97 6.63 1.86; Al -0.02 2.96 1.86; Al 7.98 4.82 1.86; Al 2.64 3.61 2.77; Al 3.95 8.49 1.86; Al 2.86 5.96 0.99; Al 6.86 2.26 1.01; Al 4.89 4.09 0.98; Al 2.57 13.06 2.97; Al -3.62 9.52 2.77; Al 4.45 11.31 2.99"}}, {"copies": 18, "per_nm²": 16.2, "each_further_copy_eV": {"rev-vdW-DF2": -0.3, "r²SCAN+rVV10": -0.27, "optB88-vdW": -0.29, "RPBE": -0.28, "range": "0.03 eV, 11% of their mean size (0.03 eV without RPBE)", "signs": "agree"}, "mean_of_all_copies_eV": {"rev-vdW-DF2": -0.81, "r²SCAN+rVV10": -0.86, "optB88-vdW": -0.81, "RPBE": -0.73}, "in_rev-vdW-DF2": {"copies_by_their_bonds": {"Al to 6 Mo": 6, "Al to 3 Mo": 6, "Al to 1 Mo": 6}, "bonds_to_the_slab_Å": {"Al–Mo": "2.67 to 3.27"}, "to_the_nearest_other_copy_Å": "2.73", "contacts_of_bonding_length_between_copies": {"Al–Al": 48}, "mean_bader_charge_e": 0.23, "work_function_eV": 4.65, "largest_move_of_a_slab_atom_Å": 0.19, "the_last_copy_is_bonded": "Al to 6 Mo", "the_last_copy's_wavenumbers_cm-1": "210 219 260", "structure_Å": "Al -1.14 9.71 1.01; Al 3.99 8.54 1.87; Al 5.98 6.68 1.87; Al 2.00 1.09 1.87; Al 6.83 2.26 1.01; Al 2.00 10.41 1.87; Al 0.85 7.85 1.01; Al 0.01 2.96 1.87; Al 7.97 4.82 1.87; Al 0.51 5.71 2.92; Al 4.49 1.98 2.92; Al 2.84 5.99 1.01; Al 4.84 4.12 1.01; Al 2.50 3.85 2.92; Al 6.49 0.12 2.92; Al -1.48 7.57 2.92; Al 6.49 9.43 2.92; Al 8.82 0.40 1.01"}}], "denser_layers": "With 19 copies PET-MAD's relaxations left no such layer: a copy rose out of contact with the slab (32 starts). DFT didn't try that count. So the last row is where the search ended, and a real layer may saturate before or after it.", "unevenness": "In rev-vdW-DF2 these counts lie above patches of a thinner and a denser layer: 4 (0.25 eV a cell), 8 (0.21 eV a cell), 10 (0.26 eV a cell), 13 (0.41 eV a cell), 14 (0.36 eV a cell), 16 (0.37 eV a cell). Either the copies gather into islands, or the cell or the search missed a lower arrangement.", "whether_the_methods_agree_on_further_copies": {"margin_eV": 0.05, "on_each_member's_sign": {"agree": 9, "disagree": 0, "too_close_to_tell": 1}, "on_each_pair's_order": {"agree": 43, "disagree": 0, "too_close_to_tell": 2}}, "run_times": ["a search for a fragment's layers with the learned potential PET-MAD (90 atoms): 1,869 s on 16 vCPUs (AMD EPYC).", "anneals by molecular dynamics, and relaxations with a learned potential, and not DFT, 10 runs (67 to 84 atoms): 79 to 137 s each on one shared H100.", "relaxations with a learned potential, and not DFT, 10 runs (67 to 84 atoms): 1 to 2 s each on one shared H100.", "rev-vdW-DF2 relaxation of a slab in our DFT code, 32 runs (66 to 84 atoms): 29 to 384 s each on 16 vCPUs (AMD EPYC, Intel Xeon).", "rev-vdW-DF2 single point on a slab in our DFT code, with a search for lower electronic states, 12 runs (66 to 84 atoms): 16 to 588 s each on 16 vCPUs (AMD EPYC).", "r²SCAN+rVV10 single point on a slab in our DFT code, with a search for lower electronic states, 11 runs (66 to 84 atoms): 114 to 339 s each on 16 vCPUs (AMD EPYC, Intel Xeon).", "optB88-vdW single point on a slab in our DFT code, with a search for lower electronic states, 11 runs (66 to 84 atoms): 36 to 78 s each on 16 vCPUs (AMD EPYC).", "RPBE single point on a slab in our DFT code, with a search for lower electronic states, 11 runs (66 to 84 atoms): 34 to 82 s each on 16 vCPUs (AMD EPYC).", "rev-vdW-DF2 force constants of an adsorbate by finite differences in our DFT code, 10 runs (67 to 84 atoms): 71 to 151 s each on 16 vCPUs (AMD EPYC)."]}